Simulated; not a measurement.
{"formula": "Y3Te2Se", "space_group": "I4/mmm", "property": "orbital make-up of the electronic states", "method": {"name": "r²SCAN+rVV10, with Löwdin's projections of the states", "program": "our DFT code", "known_error": "In our tests on 61 crystals, our DFT code and VASP agreed within 0.05 eV on a centre and 1 point on a share nine times in ten, but another choice of orbitals often changes a share by 10 to 60% of itself, and typically moves a centre by 0.1 eV, or by 0.3 for an early metal's d and 0.7 for a metal's p."}, "notes": ["Our DFT code projects the states on free atoms' orbitals, made orthogonal by Löwdin's method, and our own script averages over energy, so counts and shares are approximate.", "A shell's centre is the mean energy of the middle 80% of its filled states, over all its element's atoms, and its marks are the means around their 10% and 90% points. Its count includes its share of the bonds, so a formally empty shell has one too.", "Energies are from the Fermi level, and states are counted down to −17 eV. A shell may have gaps between its marks, so its centre is a mean and needn't be a level. Weight in a distant band can pull a mark far out, and the centre too.", "Densities of states are of both spins, and are converged to about 5%, except beside narrow peaks and in dips. Those at the Fermi level are averaged over about 0.1 eV, so beside a steep edge they take in its tail.", "The rest of the states lies in shells that aren't named, such as most elements' outer s, or in no orbital, as between the atoms. Most metals' empty p shells aren't projected on, so their neighbours' counts and shares take in part of that weight.", "The d shell of Y is wide enough to take in part of the neighbours' states, so its weight in the filled states and at the Fermi level can be too high.", "These states are calculated without spin–orbit coupling, which would split Se 4p and Te 5p."], "values": {"filled_shells": {"Y 4d": {"electrons_per_atom": 2.3, "centre_eV": null, "lower_mark_eV": null, "upper_mark_eV": -0.3}, "Te 5s": {"electrons_per_atom": 1.6, "centre_eV": -12.91, "lower_mark_eV": -13.3, "upper_mark_eV": -12.4}, "Te 5p": {"electrons_per_atom": 4.5, "centre_eV": -4.57, "lower_mark_eV": -6.0, "upper_mark_eV": -3.5}, "Se 4p": {"electrons_per_atom": 4.6, "centre_eV": -5.33, "lower_mark_eV": -6.2, "upper_mark_eV": -4.4}}, "states_at_the_fermi_level_per_eV_per_atom": 0.51, "mean_states_per_eV_per_atom_in_ranges_from_the_fermi_level": {"−1.5 to 0 eV": 0.31, "−0.3 to 0 eV": 0.43, "0 to 0.3 eV": 0.52, "0 to 1.5 eV": 0.86}, "shares_at_the_fermi_level_percent": {"Y 4d": 84, "Te 5p": 5, "Se 4p": 2, "Te 5s": 1, "the rest": 8}, "states_at_the_fermi_level_per_eV_per_atom_of_its_element": {"Y 4d": 0.86, "Te 5s": 0.009, "Te 5p": 0.083, "Se 4p": 0.047}}, "structure": {"cell": {"a": 4.229, "c": 18.313}, "sites": [["Y", "2a", 0, 0, 0], ["Y", "4e", 0, 0, 0.3509], ["Te", "4e", 0, 0, 0.1728], ["Se", "2b", 0, 0, 0.5]], "relaxed_in": "r²SCAN+rVV10", "starting_structure": "a calculated one from the Alexandria database"}, "ground_state": {"method": "r²SCAN+rVV10", "program": "our DFT code", "energy_above_hull_meV_per_atom": 69, "magnetic_order": "none"}, "notes_on_the_results": {"notes": ["Part of Y 4d lies far down, among the s bands, which pull its lower mark down to −9.4 eV, and can pull its centre too, which comes out at −3.44 eV, so neither is given as a value.", "Within 1.5 eV of the Fermi level the density of states, per eV and atom and averaged over about 0.1 eV, is highest (1.25) at +1.20 eV. Within 1.5 eV of the Fermi level it is lowest (0.13) at the lower end of that range."]}, "run_times": {"this_property": ["Our DFT code, r²SCAN+rVV10 single point with density of states (6 atoms, 9×9×9 k-mesh, 16×16×16 k-mesh for the density of states): 16 s on 16 vCPUs (AMD EPYC)."]}}